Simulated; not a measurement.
{"title": "First ligand exchange, on θ-TaN(0001), with a full layer of NH in the places of the next N: WF₆ binds at N–H and loses F as HF", "sort": "first ligand exchange", "process": "Steps of this sort occur in a precursor's half-cycle of atomic layer deposition. These molecules and this surface are one of many combinations that were calculated for comparison, and need not be a working process.", "equation": "N–H* + WF₆ → N–WF₅* + HF", "notation": "A star marks what is bound to the surface.", "surface": "θ-TaN(0001), with a full layer of NH in the places of the next N", "molecules": ["WF₆, tungsten hexafluoride", "HF, hydrogen fluoride"], "series": [{"series": "on several surfaces: WF₆ binds at X–H and loses F as HF", "what_changes": "the surface", "here": "θ-TaN(0001), with a full layer of NH in the places of the next N"}], "method": {"slab": "The slab was cut from the bulk crystal, with 7 atomic layers, and Ta outermost on both sides. The lowest 3 are held at the bulk's places. The cell has r²SCAN+rVV10's own lattice constants. θ-TaN has the structure of WC, and isn't the usual hexagonal phase, ε. Barrier films are mostly cubic or amorphous. The full, ordered layer is an idealised ending. For this record DFT relaxed all but the 36 held atoms of the slab's 108 (Ta₄₈N₄₈H₁₂), in a periodic cell of 10.15 by 10.15 Å at 120° (0.89 nm²) that is 27.5 Å high.", "dft": "Plane-wave PAW DFT in our DFT code, with a cutoff of 570 eV (around which the plane waves fade out), a 3×3 mesh of k-points shifted from Γ by 0.5 and 0.5 of a step, Gaussian smearing of 0.2 eV and a dipole correction. Each gas is one molecule in a box, at the same cutoff. Structures were converged on r²SCAN+rVV10's own forces, to 0.03 eV/Å unless a doubt says otherwise, by our optimiser, in which a learned potential only chooses the next point. Each energy is then a single point with a search for lower electronic states, magnetic ones included. The values in rev-vdW-DF2 and RPBE are such single points on r²SCAN+rVV10's structures, and not those methods' own minima or saddles. RPBE has no dispersion term, so can put a state that dispersion binds, as it does a large adsorbed molecule, far too high.", "search": "Paths were searched with the potential PET-MAD (PET-MAD-S 1.6, learned from r²SCAN without spin), with D3(BJ) added. From 8 choices of reacting atoms it relaxed 249 poses with the bonds half made, tried to climb from 37 of them to saddles, and drove the bonds from 20 other starts, and found 6 paths, repeats included. The choices were of these sorts: at an NH bonded to three Ta, with that group's own hydrogen; at an NH bonded to three Ta, with the proton of a neighbour, an NH bonded to three Ta; at an NH bonded to three Ta, with that group's own hydrogen, from a start that also touches an NH bonded to three Ta. A second learned potential made 156 further searches for saddles and relaxed 200 poses of the adsorbed gas. 6 of the lowest paths were then tried in DFT. A path, or another reaction altogether, may exist.", "zero_point_terms": "They are harmonic, from the vibrations of 16 atoms at and around the reacting bonds, with all the others held. Each is for r²SCAN+rVV10's own states, and needn't suit a method whose value is between others.", "warnings": "The optimiser's points go through the program's interface for dynamics, which can warn of a trajectory's energy whenever the search jumps to an unrelated structure. A real change of electronic state at a given structure shows against its single point, and is then listed as a doubt."}, "known_errors": ["This sort of step missed our check against measurements. Against 4 measured apparent activation energies, of silanes with silica's OH and of water with Al–CH₃, with zero-point terms added, r²SCAN+rVV10 was off by 0.27 eV on average (31% of their mean size), and too low in 2. On the same structures the error was 0.26 eV (30%) in HSE06-D3(BJ), 0.28 eV (33%) in rev-vdW-DF2, 0.48 eV (56%) in RPBE. Of 5 differences over 0.3 eV between those cases, r²SCAN+rVV10 had the right sign in 3, and was off by 0.45 eV (55%) on average. One reference was measured in supercritical CO₂, and one is our slope through two measured rates. No barrier of a metal precursor, or on a nitride, was checked. As a rough test of energies, one molecule's ligand exchanges in r²SCAN+rVV10 released this share of a whole cycle's measured heat, which includes the film's condensation: 72% for Al₂O₃.", "In 97 random steps of this kind, searched with one potential, a second search with twice the tries found a path more than 0.1 eV lower, or one with no barrier, in 16, where barriers averaged 0.9 eV. Three slower ones hadn't ended, and neither search can find a mechanism that wasn't among its routes.", "On our structures, mostly of non-metals, VASP's single points repeated 133 of r²SCAN+rVV10's barriers to 0.008 eV on average (1% of their mean size), and 159 reaction energies to 0.012 eV (1%). A finer k-mesh moved such values by under 0.01 eV on average (under 1%), and by 0.17 eV at most.", "Energies are electronic ones, extrapolated to no smearing, with no zero-point, thermal or entropy terms and no spin–orbit coupling. They hold for this slab and coverage, and the slab's size wasn't varied for this case."], "doubts": ["Some of these results are doubtful; see the notes after them."], "reacting_bonds": {"where_the_product's_search_began": "at an NH bonded to three Ta, with that group's own hydrogen, from a start that also touches an NH bonded to three Ta", "bonds_to_form": ["H96–F110", "W109–N95"], "bonds_to_break": ["N95–H96"], "pairs_that_the_search_drew_together": ["W109–N91"], "bonds_free_to_break_or_stay": ["W109–F110"]}, "outcome": "No path for this step was found, so the barrier is unknown. One search ended thus: “The search hadn't ended after 161 DFT calculations.” The product is the lowest that a separate search with the potential found, relaxed by DFT.", "values": [{"quantity": "barrier", "definition": "No path was found.", "eV": null}, {"quantity": "adsorption energy", "definition": "The energy of the adsorbed complex less that of the reactants apart. It's negative where the gas binds, before it reacts. Only places near the reacting sites were searched.", "eV": {"r²SCAN+rVV10": -1.07, "rev-vdW-DF2": -0.73}, "zero_point_term_to_add_eV": {"r²SCAN+rVV10": -0.02}}, {"quantity": "reaction energy", "definition": "The energy of the products apart less that of the reactants apart. It's negative where the step releases energy.", "eV": {"r²SCAN+rVV10": -0.74, "rev-vdW-DF2": -0.39}, "zero_point_term_to_add_eV": {"r²SCAN+rVV10": -0.09}}], "notes": ["In rev-vdW-DF2 the atoms' moments differ much from r²SCAN+rVV10's in the surface before the step, the adsorbed complex and the surface after the step.", "In RPBE the atoms' moments differ much from r²SCAN+rVV10's in the surface before the step, the adsorbed complex and the surface after the step."], "states": {"about": "All of these are r²SCAN+rVV10's, unless a key names another method. An atom's number is its place in the cell, and a bonded neighbour is any atom within about 1.3 times the sum of the covalent radii, which at a saddle can be a mere contact. Energies count from the surface before the step, with any arriving gas far away. Stiff vibrations are the harmonic ones above 1300 cm⁻¹, of the atoms around the reacting bonds alone. Atoms' moments are Hirshfeld's. Where a molecule has no bound empty level, its LUMO is a state of its box. The dipole is the whole cell's, and is positive where its positive end is on top.", "in_order": [{"state": "the surface before the step", "is": "a minimum", "lengths_Å": {"N95–H96": 1.01}, "stiff_vibrations_per_cm": [3529, 3531], "bonded_neighbours_Å": {"N91": "H92 1.01, Ta76 2.09, Ta79 2.09, Ta77 2.09", "N95": "H96 1.01, Ta82 2.09, Ta78 2.09, Ta79 2.09", "H96": "N95 1.01"}, "bader_charges_e": {"N91": -1.43, "N95": -1.43, "H96": 0.35}, "moments_muB": {"cell": 0.23, "N91": 0.02, "N95": 0.02, "H96": 0.0}, "work_function_eV": 2.92, "cell's_moment_by_method_muB": {"r²SCAN+rVV10": 0.2, "rev-vdW-DF2": 0.0, "RPBE": 0.0}, "dipole_e_Å": 1.13}, {"state": "the arriving gas", "is": "a molecule of WF₆", "lengths_Å": {"W109–F110": 1.84}, "bonded_neighbours_Å": {"W109": "F115 1.84, F114 1.84, F113 1.84, F110 1.84, F111 1.84, F112 1.84", "F110": "W109 1.84"}, "bader_charges_e": {"W109": 3.51, "F110": -0.58}, "homo_lumo_gap_eV": {"r²SCAN+rVV10": 5.94}}, {"state": "the adsorbed complex", "is": "a minimum off the path, the lowest that was found with the gas whole, which may lie at another site", "energy_eV": -1.07, "lengths_Å": {"W109–F110": 1.89, "F112–H96": 2.27, "F114–H92": 2.28}, "stiff_vibrations_per_cm": [3535, 3537], "bonded_neighbours_Å": {"H92": "N91 1.01", "H96": "N95 1.01", "W109": "F111 1.85, F115 1.85, F113 1.86, F110 1.89, F112 1.89, F114 1.90", "F110": "W109 1.89", "F112": "W109 1.89", "F114": "W109 1.90"}, "bader_charges_e": {"H92": 0.42, "H96": 0.41, "W109": 3.27, "F110": -0.67, "F112": -0.67, "F114": -0.67, "sum over the atoms from the gas": -0.58}, "moments_muB": {"cell": 0.7, "H92": 0.0, "H96": 0.01, "W109": 0.46, "F110": 0.02, "F112": 0.02, "F114": 0.02}, "work_function_eV": 5.12, "dipole_e_Å": 0.06}, {"state": "the surface after the step", "is": "a minimum", "lengths_Å": {"W109–N95": 1.89, "W109–N91": 3.64}, "stiff_vibrations_per_cm": [3538], "bonded_neighbours_Å": {"N91": "H92 1.01, Ta76 2.07, Ta77 2.07, Ta79 2.09", "N95": "W109 1.89, Ta79 2.21, Ta82 2.23, Ta78 2.23", "W109": "F114 1.88, F113 1.88, F115 1.88, F112 1.88, F111 1.92, N95 1.89"}, "bader_charges_e": {"N91": -1.45, "N95": -1.49, "W109": 3.25}, "moments_muB": {"cell": -0.48, "N91": 0.0, "N95": 0.0, "W109": 0.0}, "work_function_eV": 5.41, "cell's_moment_by_method_muB": {"r²SCAN+rVV10": 0.5, "rev-vdW-DF2": 0.0, "RPBE": 0.0}, "dipole_e_Å": -0.09}, {"state": "the leaving gas", "is": "a molecule of HF", "lengths_Å": {"H96–F110": 0.92}, "stiff_vibrations_per_cm": [4091], "bonded_neighbours_Å": {"H96": "F110 0.92", "F110": "H96 0.92"}, "bader_charges_e": {"H96": 0.72, "F110": -0.72}, "homo_lumo_gap_eV": {"r²SCAN+rVV10": 9.74}}]}, "structures": {"about": "Positions in Å of the reacting groups and the atoms that hold them, with the vacuum along +z. The slab is periodic in its plane, so two bonded atoms may be printed a cell apart. The minima and saddles are r²SCAN+rVV10's.", "the surface before the step": "Ta76 0.00 2.93 14.64; Ta77 0.00 5.86 14.64; Ta78 2.54 1.47 14.64; Ta79 2.54 4.39 14.64; Ta82 5.08 2.93 14.64; N91 0.85 4.39 15.87; H92 0.85 4.39 16.88; N95 3.38 2.93 15.87; H96 3.39 2.92 16.88", "the surface after the step": "Ta76 0.03 2.95 14.63; Ta77 0.01 5.87 14.63; Ta78 2.53 1.47 14.66; Ta79 2.54 4.39 14.66; Ta82 5.07 2.93 14.66; N91 0.83 4.41 15.86; H92 0.83 4.43 16.87; N95 3.37 2.95 16.11; W109 3.38 2.93 17.99; F111 3.41 2.90 19.91; F112 2.39 4.51 18.21; F113 4.94 3.95 18.24; F114 1.79 1.97 18.25; F115 4.37 1.34 18.15"}, "notes_on_the_results": {"doubts": ["In the adsorbed complex W has a moment of 0.5 μB, so WF₆ has already taken part of an electron from the metal, which the adsorption energy includes.", "The program warned of the electronic state or energy of the adsorbed complex (changed order).", "The single point of the surface after the step has a force of 0.16 eV/Å, where the run that made its structure had 0.02.", "The program warned of the electronic state or energy of the surface after the step (changed order, unconfirmed state)."]}, "run_times": ["search for the step's paths with the learned potential PET-MAD and D3(BJ) (115 atoms): 6,014 s on 16 vCPUs (AMD EPYC).", "first guesses at the step's saddles with the learned potential PET-MAD and D3(BJ) (115 atoms): 504 s on 16 vCPUs (AMD EPYC).", "searches for saddles and their ends with a learned potential, and not DFT, 3 runs (115 atoms): 24 to 412 s each on one shared H100.", "turning groups about their bonds, with no energies: 2 s on 4 vCPUs (AMD EPYC).", "relaxations with a learned potential, and not DFT, 2 runs (113 to 115 atoms): 28 to 29 s each on one shared H100.", "checks of the proposed structures with the learned potential PET-MAD and D3(BJ), 2 runs (115 atoms): 44 to 527 s each on 8 vCPUs (AMD EPYC).", "r²SCAN+rVV10 relaxation in our DFT code, with the learned potential PET-MAD choosing the steps (108 atoms): 272 s on 16 vCPUs (Intel Xeon).", "r²SCAN+rVV10 single point in our DFT code, with a search for lower electronic states (108 atoms): 12,445 s on 16 vCPUs (AMD EPYC).", "r²SCAN+rVV10 relaxation of a molecule in our DFT code, with the learned potential PET-MAD choosing the steps, 2 runs (2 to 7 atoms): 13 to 19 s each on 8 vCPUs (AMD EPYC).", "r²SCAN+rVV10 single point of a molecule in our DFT code, with a search for lower electronic states, 2 runs (2 to 7 atoms): 30 to 31 s each on 8 vCPUs (AMD EPYC).", "r²SCAN+rVV10 search for saddles and their ends in our DFT code, with the learned potential PET-MAD choosing the steps (115 atoms): 57,560 s on 32 vCPUs (Intel Xeon).", "r²SCAN+rVV10 relaxation in our DFT code, with the learned potential PET-MAD choosing the steps, 6 runs (113 to 115 atoms): 4,050 to 12,947 s each on 32 vCPUs (AMD EPYC, Intel Xeon).", "r²SCAN+rVV10 single point in our DFT code, with a search for lower electronic states, 6 runs (113 to 115 atoms): 4,273 to 17,234 s each on 32 vCPUs (AMD EPYC, Intel Xeon).", "search for the lowest product with the learned potential PET-MAD and D3(BJ) (115 atoms): 461 s on 16 vCPUs (AMD EPYC).", "rev-vdW-DF2 single point of a molecule in our DFT code, with a search for lower electronic states, 2 runs (2 to 7 atoms): 14 to 21 s each on 8 vCPUs (AMD EPYC, Intel Xeon).", "RPBE single point of a molecule in our DFT code, with a search for lower electronic states, 2 runs (2 to 7 atoms): 9 to 11 s each on 8 vCPUs (AMD EPYC, Intel Xeon).", "rev-vdW-DF2 single point in our DFT code, with a search for lower electronic states (108 atoms): 419 s on 16 vCPUs (AMD EPYC).", "RPBE single point in our DFT code, with a search for lower electronic states (108 atoms): 439 s on 16 vCPUs (AMD EPYC).", "rev-vdW-DF2 single point in our DFT code, with a search for lower electronic states, 2 runs (113 to 115 atoms): 418 to 796 s each on 32 vCPUs (AMD EPYC, Intel Xeon).", "RPBE single point in our DFT code, with a search for lower electronic states, 2 runs (113 to 115 atoms): 999 to 1,201 s each on 32 vCPUs (Intel Xeon, Intel Xeon Platinum 8488C).", "r²SCAN+rVV10 force constants by finite differences in our DFT code, 2 runs (113 to 115 atoms): 10,211 to 11,047 s each on 32 vCPUs (AMD EPYC, Intel Xeon).", "r²SCAN+rVV10 force constants by finite differences in our DFT code, 2 runs (2 to 7 atoms): 53 to 131 s each on 8 vCPUs (AMD EPYC, Intel Xeon).", "r²SCAN+rVV10 force constants by finite differences in our DFT code (108 atoms): 5,056 s on 16 vCPUs (AMD EPYC 9755)."]}